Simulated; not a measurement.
{"formula": "LaZn2As2", "space_group": "P-3m1", "property": "relaxed structure and formation energy", "method": {"name": "r²SCAN", "program": "dft", "known_error": "On compounds other than oxides and halides in our tests, it missed measured formation enthalpies by 0.06 eV per atom and volumes by 1.6% on average. Its competing phases and elements may have used any of our builds. Put on one zero, their energies agreed within 0.13 meV per atom in nine of ten, but about one magnetic run in fifty ended in another state."}, "notes": ["A learned potential took the relaxation's first steps, and DFT finished it. No distortion of lower symmetry was looked for, except any that an order of spins or orbitals brings, so the crystal may be unstable against one.", "The hull is built from a list of measured and predicted phases of these elements, in the same method. Most of those were relaxed by a learned potential and then loosely by DFT, which in a few left the potential's cell as it was.", "The states at the Fermi level are averaged over about 0.1 eV.", "The formation energy is relative to double hcp La, hcp Zn and black As (not its usual form).", "Our list of phases has no other structure of this formula, so none was compared."], "structure": {"cell": {"a": 4.297, "c": 6.883}, "sites": [["La", "1a", 0, 0, 0], ["Zn", "2d", "1/3", "2/3", 0.3547], ["As", "2d", "1/3", "2/3", 0.7254]], "relaxed_in": "r²SCAN", "before_relaxation": {"source": "a calculated one from the Alexandria database", "space_group": "P-3m1", "cell": {"a": 4.337, "c": 6.889}, "sites": [["La", "1a", 0, 0, 0], ["Zn", "2d", "1/3", "2/3", 0.3526], ["As", "2d", "1/3", "2/3", 0.7293]]}}, "values": {"formation_energy_eV_per_atom": -0.806, "energy_above_hull_meV_per_atom": 71, "cohesive_energy_eV_per_atom": 3.33, "band_gap_eV": 0.0, "states_at_fermi_level_per_eV_per_atom": 0.34, "unenhanced_sommerfeld_coefficient_mJ_per_K2_per_mol_of_atoms": 0.79, "density_g_per_cm3": 6.33, "volume_Å3_per_atom": 22.02, "magnetic_order": "none", "dimensions_of_bonding": 3, "is_polar": false, "nearest_neighbours_Å": {"Zn–As": 2.54, "La–As": 3.12}, "neighbours": {"La": "6 As at 3.12 Å and 6 Zn at 3.48 Å [LaAs₆ octahedron]", "Zn": "4 As (3 at 2.54 and 1 at 2.55 Å), 3 Zn at 3.19 Å and 3 La at 3.48 Å [ZnAs₄ tetrahedron, angles 103 to 115°]", "As": "4 Zn (3 at 2.54 and 1 at 2.55 Å) and 3 La at 3.12 Å"}, "lowest_mixture_of_other_formulas": [{"formula": "LaZn3As3", "space_group": "R-3", "share_of_atoms": 0.724, "formation_energy_eV_per_atom": -0.723, "structure_is_by_analogy": true}, {"formula": "LaAs", "space_group": "Fm-3m", "share_of_atoms": 0.179, "formation_energy_eV_per_atom": -1.838, "structure_is_from": "the Materials Project"}, {"formula": "LaZn13", "space_group": "Fm-3c", "share_of_atoms": 0.097, "formation_energy_eV_per_atom": -0.249, "structure_is_from": "the Materials Project"}], "energy_above_that_mixture_meV_per_atom": 71}, "notes_on_the_results": {"notes": ["Through its 6 As, La shares edges with 6 La and 6 Zn, and corners with 12 Zn. Through its 4 As, Zn shares edges with 3 La and 3 Zn, and corners with 6 La and 6 Zn (Zn–As–Zn 115°).", "The LaZn₃As₃ in the mixture lies 3 meV per atom below a measured form, which is in space group Pnma (COD 4326722).", "No lower state came from starting with parallel or opposed spins."]}, "run_times": {"relaxation_and_ground_state": ["The learned potential PET-MAD, first guess at the structure, which DFT may not use (5 atoms): 14 s on 4 vCPUs (AMD EPYC).", "r²SCAN single point, 9 runs: from 7 s (5 atoms, 320 k-points, light settings) to 13 s (5 atoms, 972 k-points) on 4 vCPUs (AMD EPYC), summing to 85 s.", "r²SCAN single point, 2 runs (10 atoms, spin-polarised, light settings): 9 s (160 k-points) and 11 s (256 k-points) on 16 vCPUs.", "r²SCAN relaxation (5 atoms, 450 k-points, 5 steps): 17 s on 4 vCPUs (AMD EPYC).", "r²SCAN single point with band energies (5 atoms, 450 k-points, bands at 254 k-points): 18 s on 4 vCPUs (AMD EPYC).", "Together these used 14 vCPU-minutes."]}}